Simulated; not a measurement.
{"formula": "NaAg3S2", "space_group": "Fd-3m", "property": "Bader charges", "method": {"name": "r²SCAN, with Bader's analysis of the density", "program": "our DFT code", "known_error": "In our tests on over 100 crystals, our DFT code's and VASP's mean charges of an element differed by 0.01 e in the median, and by about 0.3 e at most, in perchlorates, where our DFT code's match a calculation with all the electrons."}, "notes": ["A Bader charge is not an oxidation state: in a salt it's usually smaller, and in an alloy it also counts how the atoms share the space.", "Our own script averages the atoms' charges, and gives any maximum of the density on a bond between two like atoms of a non-metal or metalloid to those atoms.", "The remaining notes are on the crystal's structure and ground state.", "r²SCAN puts Cu's and Ag's filled d levels too high, so such a compound's gap is typically 0.6 to 1.1 eV too narrow, and can close."], "caution": "The crystal's structure or ground state is in some doubt; see the notes after the results.", "structure": {"origin_choice": 2, "cell": {"a": 12.407}, "sites": [["Na", "16c", 0, 0, 0], ["Ag", "48f", 0.4534, 0.125, 0.125], ["S", "32e", 0.2359, 0.2359, 0.2359]], "relaxed_in": "r²SCAN", "starting_structure": "a measured one from the Crystallography Open Database"}, "values": {"mean_charges_e": {"Na": 0.86, "Ag": 0.31, "S": -0.89}, "mean_basin_volumes_Å3": {"Na": 9.0, "Ag": 19.6, "S": 25.8}}, "ground_state": {"method": "r²SCAN", "program": "our DFT code", "energy_above_hull_meV_per_atom": 0, "magnetic_order": "none"}, "notes_on_the_results": {"notes": ["The remaining notes are on the crystal's structure and ground state.", "Learned potentials relaxed some other structures of this formula and put them higher, and DFT didn't calculate them, so one may still be lower."]}, "run_times": {"this_property": ["Our DFT code, r²SCAN single point with Bader charges (24 atoms, 5×5×5 k-mesh): 32 s on 4 vCPUs (AMD EPYC)."]}}